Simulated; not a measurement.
{"formula": "Ca2NbN3", "space_group": "C2/c", "property": "Seebeck coefficient against doping and temperature", "of": {"carriers": "holes"}, "method": {"name": "Boltzmann equation at a constant relaxation time, on r²SCAN's bands with spin–orbit coupling", "program": "The DFT code and BoltzTraP2 26.3.1", "known_error": "In our only tests with gaps over 1 eV in r²SCAN, on three oxides and TiCoSb, whose gaps reach 2.2 eV, it fell short of all 14 measured coefficients, typically by a third."}, "notes": ["BoltzTraP2 interpolated the bands from 314 k-points that symmetry leaves distinct, and misses further points near the edges by about 1 meV.", "Each mass is that of one parabolic band with as many holes and the same conductivity or Seebeck coefficient.", "The values without an axis are for grains of all orientations side by side. In so low a symmetry the axes are the conductivity's principal ones, which are found anew at each doping and temperature.", "While one sign of carrier conducts, the coefficient depends on how the relaxation time changes with energy, and not on its length. The second set of values has scattering in proportion to the density of states, which in doped crystals missed measurements by more, nearly always falling short, and sometimes had the wrong sign.", "The highest power factor is sought among the dopings of 10¹⁷ to 10²¹ per cm³ that give the coefficient the carriers' own sign, and leave the Fermi level within 0.5 eV of the gap.", "Doping only moves the Fermi level in the static crystal's bands, which is crude at 10²¹ per cm³. Phonon drag and polarons are left out, and whether the crystal can be so doped or so heated isn't calculated.", "The remaining notes are on the crystal's structure and ground state.", "The gap in r²SCAN is typically 20 to 30% too narrow, by our tests."], "caution": "Some of these results are doubtful; see the notes after them.", "structure": {"cell": {"a": 10.343, "b": 6.724, "c": 5.949, "beta": 116.94}, "sites": [["Ca", "8f", 0.1672, 0.0837, 0.0798], ["Nb", "4e", 0, 0.4195, 0.25], ["N", "4e", 0, 0.1332, 0.25], ["N", "8f", 0.1416, 0.4385, 0.0617]], "relaxed_in": "r²SCAN", "starting_structure": "a guess, made by putting other elements into another crystal's structure, and relaxing or resizing it with learned potentials"}, "values": {"net_doping_per_cm3": [1e+18, 1e+19, 1e+20, 1e+21], "seebeck_coefficient_microvolt_per_K": {"300 K": [457, 263, 102, 26], "600 K": [552, 356, 173, 55], "900 K": [611, 414, 224, 81]}, "seebeck_coefficient_with_scattering_by_density_of_states_microvolt_per_K": {"300 K": [402, 212, 64, -12], "600 K": [493, 297, 118, -12], "900 K": [545, 348, 159, 3]}, "seebeck_coefficient_by_axis_microvolt_per_K": {"best conducting": {"300 K": [458, 264, 104, 26], "600 K": [555, 359, 176, 51], "900 K": [613, 416, 226, 76]}, "second": {"300 K": [454, 261, 98, 26], "600 K": [547, 351, 167, 58], "900 K": [607, 410, 221, 87]}, "third": {"300 K": [454, 260, 97, 27], "600 K": [545, 348, 165, 67], "900 K": [607, 410, 222, 102]}}, "conductivity_over_relaxation_time_1e18_per_ohm_m_s": {"300 K": [0.045, 0.45, 4.2, 29], "600 K": [0.042, 0.41, 4.0, 27], "900 K": [0.037, 0.37, 3.5, 24]}, "conductivity_over_relaxation_time_by_axis_1e18_per_ohm_m_s": {"best conducting": {"300 K": [0.089, 0.89, 8.5, 63], "600 K": [0.084, 0.84, 8.1, 58], "900 K": [0.076, 0.75, 7.3, 49]}, "second": {"300 K": [0.024, 0.24, 2.2, 14], "600 K": [0.022, 0.22, 2.0, 13], "900 K": [0.019, 0.19, 1.8, 12]}, "third": {"300 K": [0.021, 0.21, 1.9, 11], "600 K": [0.019, 0.19, 1.8, 11], "900 K": [0.016, 0.16, 1.5, 10]}}, "undoped_seebeck_coefficient_microvolt_per_K": {"900 K": -86}, "undoped_seebeck_coefficient_with_scattering_by_density_of_states_microvolt_per_K": {"900 K": 71}, "undoped_seebeck_coefficient_by_axis_microvolt_per_K": {"best conducting": {"900 K": 14}, "second": {"900 K": -201}, "third": {"900 K": -294}}, "undoped_conductivity_over_relaxation_time_1e18_per_ohm_m_s": {"900 K": 0.00092}, "undoped_conductivity_over_relaxation_time_by_axis_1e18_per_ohm_m_s": {"best conducting": {"900 K": 0.0017}, "second": {"900 K": 0.00053}, "third": {"900 K": 0.00052}}, "undoped_carriers_of_each_sign_per_cm3": {"900 K": 1.1e+16}, "fermi_level_below_the_valence_band_top_eV": {"300 K": [-0.07, -0.01, 0.09, 0.37], "600 K": [-0.2, -0.08, 0.07, 0.35], "900 K": [-0.36, -0.18, 0.02, 0.31]}, "conductivity_mass_in_electron_masses": {"300 K": [0.63, 0.63, 0.67, 0.96], "600 K": [0.68, 0.68, 0.71, 1.0], "900 K": [0.76, 0.77, 0.8, 1.2]}, "seebeck_mass_in_electron_masses": {"300 K": [0.75, 0.76, 0.79, 0.88], "600 K": [0.79, 0.79, 0.81, 0.92], "900 K": [0.83, 0.83, 0.85, 0.94]}, "highest_power_factor_over_relaxation_time_1e10_W_per_m_K2_s": {"300 K": 4.4, "600 K": 12, "900 K": 21}, "doping_at_that_power_factor_per_cm3": {"300 K": 6e+19, "600 K": 2e+20, "900 K": 3e+20}, "seebeck_coefficient_at_that_power_factor_microvolt_per_K": {"300 K": 128, "600 K": 137, "900 K": 150}, "gap_of_these_bands_eV": 1.44}, "ground_state": {"method": "r²SCAN", "program": "dft", "energy_above_hull_meV_per_atom": 17, "magnetic_order": "none"}, "notes_on_the_results": {"notes": ["The bands have a gap of 1.44 eV, against a gap of 1.44 eV without spin–orbit coupling.", "Within 0.3 eV of their top, the valence bands have maxima at Γ (one valley).", "The undoped values hang on the gap, and the coefficient above all on the assumption that electrons and holes have the same relaxation time. At 900 K the two sets disagree even in its sign, so the bands alone don't settle it. At 900 K they hold only for a perfect crystal, since a real one's defects can outnumber so few carriers. At 300 and 600 K the gap is too wide for the sums to give them.", "The remaining notes are on the crystal's structure and ground state.", "The crystal lies 17 meV per atom above another structure of this formula, one from our own calculations in space group Cc."]}, "run_times": {"this_property": ["r²SCAN+SOC single point with band energies, 3 runs (12 atoms, 48 k-points): from 17 s (bands at 73 k-points) to 29 s (bands at 160 k-points) on 16 vCPUs (AMD EPYC), summing to 68 s.", "BoltzTraP2, band interpolation and Boltzmann transport (12 atoms, 7 bands, 314 irreducible k-points): 6 s on 4 vCPUs (Intel Xeon).", "BoltzTraP2, band interpolation and search for valleys (12 atoms, 7 bands, 314 irreducible k-points): 3 s on 4 vCPUs (Intel Xeon).", "Together these used 19 vCPU-minutes."]}}